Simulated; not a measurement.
{"formula": "Cs2ZnPb", "space_group": "Cmcm", "property": "band gap", "method": {"name": "HSE06, without phonons or spin–orbit coupling, but for the values that name the coupling", "program": "dft", "known_error": "In our tests on 27 semiconductors to which it gave under 1 eV, HSE06 missed the measured gap by 0.2 eV on average."}, "notes": ["The change that spin–orbit coupling makes to the gap is from HSE06 made self-consistent with it."], "structure": {"cell": {"a": 12.179, "b": 8.303, "c": 7.173}, "sites": [["Cs", "8g", 0.1646, 0.3354, 0.25], ["Zn", "4a", 0, 0, 0], ["Pb", "4c", 0, 0.7651, 0.25]], "relaxed_in": "r²SCAN", "starting_structure": "a calculated one from the Open Quantum Materials Database"}, "values": {"band_gap_eV": 0.69, "gap_type": "direct", "valence_top_at": "Γ", "conduction_bottom_at": "Γ", "least_direct_gap_eV": 0.69, "band_gap_with_spin_orbit_eV": 0.66, "gap_type_with_spin_orbit": "indirect", "least_direct_gap_with_spin_orbit_eV": 0.79}, "ground_state": {"method": "r²SCAN", "program": "dft", "energy_above_hull_meV_per_atom": 0, "band_gap_eV": 0.69, "band_gap_with_spin_orbit_eV": 0.7, "magnetic_order": "none"}, "notes_on_the_results": {"notes": ["The coupling changes the ground state's gap by at most a third, and on average narrows its direct gaps by under a third of the least one, so the bands are taken not to be inverted by it."]}, "run_times": {"this_property": ["HSE06 single point with band energies, 2 runs (8 atoms): 18 s (3×3×3 k-mesh, bands at 8 k-points) and 38 s (60 k-points, bands at 6 k-points) on 16 vCPUs (Intel Xeon).", "HSE06+SOC single point with band energies (8 atoms, 3×3×3 k-mesh, bands at 1 k-point): 3.0 min on 16 vCPUs (Intel Xeon).", "Together these used 63 vCPU-minutes."]}}